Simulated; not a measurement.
{"formula": "Cs3Pr2HoSe6", "space_group": "C2/m", "property": "Bader charges", "method": {"name": "r²SCAN+rVV10, with Bader's analysis of the density", "program": "our DFT code", "known_error": "In our tests on ten compounds of lanthanides with 4f in the core, our DFT code's charge on the lanthanide was 0.03 to 0.08 e higher than VASP's, and no other element's differed by more."}, "notes": ["A Bader charge is not an oxidation state: in a salt it's usually smaller, and in an alloy it also counts how the atoms share the space.", "Our own script averages the atoms' charges, and gives any maximum of the density on a bond between two like atoms of a non-metal or metalloid to those atoms.", "The remaining notes are on the crystal's structure and ground state.", "Pr and Ho are calculated as trivalent, with their 4f electrons held in the core, so those moments and levels are left out. Their PAW files are pslibrary's, regenerated with an added f projector that was set by agreement with VASP.", "The gap in r²SCAN+rVV10 is usually too narrow, but the 4f levels that are left out, above all Pr's and Tb's, can really lie inside a wide gap, and make the real one narrower still."], "structure": {"cell": {"a": 7.48, "b": 12.955, "c": 8.702, "beta": 106.66}, "sites": [["Cs", "2a", 0, 0, 0], ["Cs", "4g", 0, 0.3305, 0], ["Pr", "4h", 0, 0.1664, 0.5], ["Ho", "2d", 0, 0.5, 0.5], ["Se", "4i", 0.2422, 0, 0.6917], ["Se", "8j", 0.2244, 0.3391, 0.6905]], "relaxed_in": "r²SCAN+rVV10", "starting_structure": "a calculated one from the Alexandria database"}, "values": {"mean_charges_e": {"Cs": 0.77, "Pr": 1.9, "Ho": 1.91, "Se": -1.34}, "mean_basin_volumes_Å3": {"Cs": 37.8, "Pr": 21.0, "Ho": 16.5, "Se": 38.7}}, "ground_state": {"method": "r²SCAN+rVV10", "program": "our DFT code", "energy_above_hull_meV_per_atom": 7, "magnetic_order_without_4f_moments": "none"}, "run_times": {"this_property": ["Our DFT code, r²SCAN+rVV10 single point with Bader charges (12 atoms, 100 k-points): 15 s on 16 vCPUs (Intel Xeon)."]}}